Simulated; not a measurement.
{"film": "amorphous In–Ga–Zn oxide (In:Ga:Zn = 3:1:1)", "defect": "an oxygen vacancy", "method": "Plane-wave PAW DFT in VASP 6.6.1, with the potentials In_d, Ga_d_GW, Zn, O and H, at 450 eV, in a periodic amorphous cell of about 72 metal atoms, made self-consistent at the one k-point (¼, ¼, ¼). Each run begins with a rough one in PBEsol, which in a charged cell gives a BRMIX warning, as it starts from neutral atoms. Every run is a single point at a structure that r²SCAN relaxed in our DFT code, in a cell that a learned potential had quenched. A defect's structure is a minimum from a search about one site. It needn't be the lowest there, nor its charge the stable one. The cell has one defect for about 100 O, and a uniform background cancels any charge. Its O are matched to the perfect film's by the least movement, which also names any vacant site, and a distance from the defect is from the nearest of that site and its H. r²SCAN and LAK are meta-GGAs, and HSE06 is a screened hybrid. A shift is a core electron's binding energy, as XPS sees it, less its element's mean in the perfect cell. An initial-state shift has no hole, and is that of the depth of r²SCAN's 1s level, for the metals too. A shift with the hole comes from the cost in total energy of taking an electron from one atom's O 1s, In 3d, Ga 2p or Zn 2p shell and out of the cell, while the valence electrons relax, without spin, and the atoms and the other core electrons are held. That cost less the 1s level's depth is set against its mean over eight O, or two atoms of that metal, drawn at random from the perfect cell, and the difference is added to the initial-state shift. A defect's cell is aligned with the perfect one on the levels of the half of the atoms that lie furthest from the defect. The atoms described are any hydroxyl's O, the nearest metal to any H on metal and, where electrons are trapped, the nearby metal or pair of metals whose spheres gain most s electrons in r²SCAN. Beside an H, those must also match the metals that hold the electrons in our DFT code. If that leaves no O or no metal, the most changed one is added, which is that within 4 Å whose 1s level the defect moves most, up or down. In, Ga and Zn count as bonded to O within 2.65, 2.35 and 2.5 Å, and to H within 2.45, 2.2 and 2.25, and H to O within 1.3.", "film's_making": "The film is modelled by 8 cubic, periodic and stoichiometric cells of 168 atoms, with no surface and no hydrogen of their own. A learned potential cooled each from a melt, at 10 K/ps from 1,900 to 700 K, at no pressure. r²SCAN relaxed the cells to zero pressure, though a cube keeps a shear stress of about 1 GPa, and aged them: it put a vacancy (neutral, and +2) or a proton at each O, or a hydride beside each metal atom, relaxed, undid that and relaxed again, and kept any form that was over 0.04 eV lower with no O–O or metal–metal bond. A wider search can still find lower ones. A sputtered or ALD film isn't made so, and its structure may differ.", "known_errors": "An initial-state shift can have the wrong sign beside a defect: in our first 450 or so defects, r²SCAN's hole added 0.4 to 1.0 eV at a hydroxyl, and took 0.3 to 1.0 eV from a metal with trapped electrons, 0.2 ± 0.1 from a hydride's metal and 0.1 ± 0.2 from an O beside a vacancy. Beside a charged defect that was alone, with no free carriers, the shifts would be roughly 0.2 eV higher for each positive charge and lower for each negative one, which can be 100% of them, and that isn't added. The few drawn atoms leave the zero of the shifts with a hole unsure by about 0.04 eV, or 8% of a shift of 0.5 eV. In five defects' cells, a cutoff of 600 eV or four k-points moved r²SCAN's shifts by at most 0.01 eV, or 2% of their mean size. Between gases, such shifts were within about 5% of those of PySCF with all electrons, though each metal had only two or three gases. No larger cell was tried, and no second code has repeated a film.", "lab_check": "Against hydroxyls' measured O 1s shifts in eight crystalline hydroxides and oxyhydroxides, r²SCAN's were 14% (0.16 eV) off on average, mostly too small, which passes our bar of 25%. LAK's and HSE06's were 12% off. In amorphous InGaZnO₄, ZnGa₂O₄ and ZnAl₂O₄, seven separations of O 1s from a metal's line, less the same in that metal's own oxide, were 92% (0.23 eV) off in r²SCAN, which misses that bar, though the sources themselves scatter by 0.1 to 0.3 eV. The shifts of metal–metal bonds in GaSe and InSe had the right sign and were 33% too small, but are too few for a test. No shift at a vacancy or a hydride was checked.", "series": "XPS shifts: oxygen vacancies in amorphous In–Ga–Zn oxide (In:Ga:Zn = 3:1:1)", "cell": {"name": "cell 7, site 124", "atoms_with_no_defect": "In42 Ga14 Zn14 O98", "side_Å": 12.91, "film's_density_g/cm³": 6.27}, "charge": "0", "metals_about_the_vacant_site_in_the_perfect_film": "In2Zn2", "atoms_within_4_Å_of_the_defect_or_described_below,_by_their_numbers_in_this_cell,_xyz_in_Å": "the vacant site: 0.00 0.00 0.00; In 30: 0.75 1.11 -0.91; In 28: -0.72 -0.11 1.60; Zn 66: -1.88 -0.25 -1.38; Zn 56: 1.07 -2.26 0.22; O 72: -2.28 -1.15 0.40; O 133: -0.21 0.21 -2.70; O 121: 0.46 -1.89 2.00; O 94: 1.75 2.06 0.83; O 119: -0.12 -2.61 -1.27; O 89: -1.45 2.37 1.01; Zn 68: 2.91 0.35 1.22; O 124: 2.51 0.60 -1.99; O 127: 2.98 -1.36 0.14; O 70: -0.15 2.81 -1.76; O 140: -2.63 1.54 -1.55; O 107: 0.42 1.35 3.32; In 23: 0.33 3.00 2.04; O 154: -2.13 0.25 3.18; In 12: -2.19 -3.11 -0.56; O 92: -2.57 -1.79 -2.26; Ga 49: 1.00 -0.74 -3.71; Ga 53: 3.39 -1.04 -1.68; Zn 67: -1.44 1.75 -3.21", "about_this_form": ["In r²SCAN this form's highest filled level lies 0.3 to 0.7 eV under the conduction edge. ", "The film doesn't go back once this defect is undone, so its changes include a lasting rearrangement."], "atoms": [{"line": "O 1s of atom 133", "is": "the most changed O within 4 Å", "neighbours_(and_how_many_O_each_metal_has)": "Ga at 1.84 Å (4 O), Zn at 2.04 Å (5 O), Zn at 2.17 Å (4 O), In at 2.22 Å (4 O)", "from_the_defect_Å": 2.71, "in_the_perfect_film": "Ga at 1.82 Å (5 O), Zn at 1.95 Å (5 O), In at 2.21 Å (6 O)", "moved_from_there_Å": 0.31, "initial-state_shift_in_r²SCAN_eV": 0.22, "of_which_the_change_from_the_perfect_film_eV": 0.78, "shift_with_the_hole_eV": {"r²SCAN": 0.07, "LAK": 0.02, "HSE06": 0.04}}, {"line": "In 3d of atom 28", "is": "a metal with a share of the trapped electrons", "neighbours": "O at 2.15, 2.18, 2.23, 2.53 and 2.65 Å; nearest metal Zn at 3.13 Å", "from_the_defect_Å": 1.75, "in_the_perfect_film": "O at 2.10, 2.11, 2.12, 2.22 and 2.26 Å; nearest metal Zn at 3.04 Å", "moved_from_there_Å": 0.37, "s_electrons_gained_in_r²SCAN": 0.1, "initial-state_shift_in_r²SCAN_eV": 0.6, "of_which_the_change_from_the_perfect_film_eV": 0.22, "shift_with_the_hole_eV": {"r²SCAN": -0.07, "LAK": -0.06, "HSE06": -0.11}}, {"line": "In 3d of atom 30", "is": "a metal with a share of the trapped electrons", "neighbours": "O at 2.10, 2.13, 2.21 and 2.22 Å; nearest metal Zn at 3.00 Å", "from_the_defect_Å": 1.62, "in_the_perfect_film": "O at 2.13, 2.14, 2.18, 2.21, 2.21 and 2.22 Å; nearest metal Zn at 2.90 Å", "moved_from_there_Å": 0.53, "s_electrons_gained_in_r²SCAN": 0.1, "initial-state_shift_in_r²SCAN_eV": 0.19, "of_which_the_change_from_the_perfect_film_eV": 0.69, "shift_with_the_hole_eV": {"r²SCAN": -0.4, "LAK": -0.47, "HSE06": -0.45}}], "other_atoms_within_4_Å": {"columns": "the atom (and its neighbours), its distance from the defect in Å, its initial-state shift in r²SCAN, and the change in that from the perfect film, in eV", "rows": ["Zn 66 (4 O) 2.35 0.24 0.53", "Zn 56 (4 O) 2.51 0.29 0.52", "O 72 (In2Zn2) 2.59 0.37 0.20", "O 121 (InGaZn) 2.79 0.20 0.18", "O 94 (In3Zn) 2.82 0.41 0.27", "O 119 (In2GaZn, was InGaZn) 2.91 -0.40 0.12", "O 89 (In4, was In3) 2.96 0.52 0.21", "Zn 68 (4 O) 3.17 0.67 0.14", "O 124 (In2Ga, was In2Ga2) 3.26 -0.19 0.17", "O 127 (InGaZn2) 3.28 0.59 0.20", "O 70 (In2Zn2) 3.32 -0.24 0.20", "O 140 (InGaZn2) 3.42 0.00 0.16", "O 107 (In4) 3.61 0.26 -0.16", "In 23 (4 O) 3.64 0.59 0.15", "O 154 (In4) 3.84 0.24 -0.16", "In 12 (6 O, was 5 O) 3.85 -0.16 -0.22", "O 92 (In3Zn) 3.87 -0.23 -0.10", "Ga 49 (4 O, was 5 O) 3.91 0.48 0.46", "Ga 53 (4 O, was 5 O) 3.92 0.30 0.09", "Zn 67 (5 O) 3.93 0.02 0.37"]}, "initial-state_shifts_in_r²SCAN_of_the_cell's_97_O": {"mean_change_from_the_perfect_film_of_the_13_within_4_Å_eV": 0.16, "greatest_eV": {"here": 0.78, "at_the_same_sites_in_the_perfect_film": 0.7}, "number_over_+0.8_eV": {"here": 0, "at_the_same_sites_in_the_perfect_film": 0}}, "mean_seconds_for_one_hole_on_16_vCPUs,_with_the_last_two_starting_from_r²SCAN's_orbitals": {"the start in PBEsol": 266, "r²SCAN": 442, "LAK": 558, "HSE06": 2899}, "run_times": ["r²SCAN ground state, with core levels and field gradients, in VASP, 2 runs (167 to 168 atoms): 625 to 654 s each on 16 vCPUs (AMD EPYC, Intel Xeon).", "single points with a core hole in r²SCAN, then LAK, then HSE06, in VASP, 3 runs (167 atoms): 3,748 to 4,724 s each on 16 vCPUs (AMD EPYC, Intel Xeon).", "LAK ground state, with core levels and field gradients, in VASP (167 atoms): 825 s on 16 vCPUs (AMD EPYC).", "HSE06 ground state, with core levels and field gradients, in VASP (167 atoms): 2,870 s on 16 vCPUs (AMD EPYC)."]}